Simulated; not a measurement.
{"material": "amorphous SiO₂/largely crystalline HfO₂ with an oxide layer of 50% Ta and 50% Zr, at 10.9×10¹⁴ cations/cm²", "family": "thinner and thicker dipole layers between amorphous silica and largely crystalline hafnia", "design": {"dopant": "Ta", "codopant": "Zr", "share": 50, "cations": 12}, "added_cations_1e14_per_cm2": {"Ta": 5.44, "Zr": 5.44}, "method": "Learned potentials made this structure. NEP89 quenched the two films, and PET-MAD relaxed them, and then, with every mass set to 25 u, melted the middle of the stack at 5000 K, held it at 3200 K for 4.5 ps, cooled it to 1400 K in 9 ps and then to 100 K, and relaxed it. r²SCAN at 500 eV (PAW, Γ point, dipole correction) then relaxed it for up to 12 steps, towards 0.12 eV/Å. Atoms tagged 0 stayed where the potentials put them, and those tagged 2 moved as one body. The undoped stacks' and crystalline oxides' values were calculated beforehand in the DFT code, with the same PAW files. A threshold shift is the vacuum step of a blank, which is the same stack with a layer of HfO₂, less this stack's. The blank's layer has as many cations as this one. What HSE06 adds to the blank is taken from a blank with eight. No cell was tested for whether bonds still join the silica to the hafnia.", "check_against_measurements": "At this dose the method failed its check. With La, Al and Y, mean shifts from the blank were 0.37 V off, where predicting no shift gives 0.29, though the three came out in the measured order. From the stack with no layer, which wasn't the check's zero, they were 0.20 V off. The measured values were interpolated or scaled from other doses, and the other elements and quantities are unchecked at this one. Measured with Ta alone, in other stacks: about +0.1 V from a cap of unknown dose (Sato et al., VLSI Symposium 2008). No measured shift was compared for Zr.", "limits": "There is no silicon channel, gate metal or fixed charge, and the layer was put at the interface by hand. The potentials have no explicit long-range electrostatics. PET-MAD's energies favour large dipoles more than r²SCAN's do, so it probably exaggerates differences between layers. The slab's free faces can set its gap. The melt's height is fixed by an assumed volume for each oxide, which the added thickness mostly repeats.", "note": "This is one small glass. Its step scatters from glass to glass by 0.6 to 1.2 V, depending on the layer, so only the mean of many is a prediction. A state's shares are as the DFT code divides it among the atoms, and another division would give other shares.", "zero_of_the_shifts": "The blank only adds HfO₂ to HfO₂, which should shift nothing, yet its vacuum step lies 0.41 ± 0.05 V from that of the stack with no layer, for an unknown cause. So the zero of these shifts is unsure by about that much, and those from the blank were mostly more negative than the measured ones. This layer's mean shift is negative from the blank and positive from the stack with no layer, so the calculation doesn't show which way it moves a threshold.", "threshold_shift_of_all_cells_V": {"mean": -0.177, "standard_error": 0.065, "cells": 128, "mean_from_the_stack_with_no_layer": 0.232}, "r2SCAN": {"vacuum_step_hafnia_less_silica_eV": -2.187, "slab_gap_eV": 3.599, "highest_filled_state_shares": {"O": 0.95, "Si": 0.04, "Hf": 0.01, "Ta": 0.0, "Zr": 0.0}, "lowest_empty_state_shares": {"O": 0.33, "Si": 0.0, "Hf": 0.09, "Ta": 0.55, "Zr": 0.03}, "threshold_shift_V": 0.531, "largest_force_left_eV_per_angstrom": 0.072, "dopants": {"Ta": {"effective_coordination_number": 4.89, "oxygen_bond_angstrom": 1.928, "share_of_its_oxygens_on_Si": 0.17, "share_of_its_oxygens_on_Hf": 0.52}, "Zr": {"effective_coordination_number": 5.1, "oxygen_bond_angstrom": 2.075, "share_of_its_oxygens_on_Si": 0.07, "share_of_its_oxygens_on_Hf": 0.48}}, "Si_O_Si_bridges": 42, "oxygens_on_one_Si": 11, "O_O_bonds": 0}, "structure_from_the_learned_potentials": {"cell_angstrom": [10.5, 10.5, 31.0], "elements": "O Si O O Si O O O O O O O Si Si O O Si Si O O Si O O O O O O Si Si O Si Si O Si Si Si O Si O O O Si Si O O O O O Si Si O O Si Si O O O O O O Si O O O O Si O O O O Si O O O O Hf O O Hf O O O O O O O Hf O O O O O O Hf O O O O Hf O O O Hf Hf O O Hf Hf O O O O O O O O Hf O Hf O Hf Hf O Hf O Hf O Hf O Hf Hf O Hf O O Hf O Hf Hf O O Hf O Hf O Ta O O O O Ta O Ta Zr O Ta O O O O O O O O O Zr O O Zr O O O Zr Ta Zr O O Zr O O O Ta O", "tags": "111010100010011100000100100111111011000101011111000100100001010010110010122222112211112221212122112212111122211111121222122221212111212122211211111111111111111111111111111111111111111", "positions_angstrom": [[2.133, 2.574, 9.42], [2.373, 8.733, 12.355], [10.309, 1.784, 10.384], [10.174, 3.996, 5.236], [7.256, 3.654, 12.703], [6.128, 1.006, 5.714], [3.728, 2.335, 16.16], [4.032, 7.667, 8.338], [0.287, 7.834, 7.552], [8.171, 8.088, 7.902], [9.037, 8.009, 12.22], [9.475, 1.37, 5.628], [5.433, 10.312, 6.608], [3.681, 3.114, 9.178], [9.836, 8.789, 9.885], [7.371, 9.337, 10.59], [9.619, 8.668, 8.302], [2.504, 10.096, 6.87], [2.319, 4.42, 5.615], [2.261, 8.677, 6.068], [0.765, 8.012, 6.008], [6.747, 6.941, 9.901], [1.303, 0.606, 6.497], [10.314, 9.224, 5.397], [3.48, 9.95, 16.169], [5.412, 8.695, 6.291], [7.575, 3.194, 5.538], [2.177, 3.119, 13.206], [6.227, 8.217, 10.774], [3.903, 4.111, 10.445], [6.883, 6.715, 13.45], [8.903, 1.576, 11.133], [10.439, 4.22, 9.769], [4.936, 7.294, 7.033], [4.615, 3.725, 11.814], [0.865, 3.0, 10.34], [6.409, 2.52, 7.841], [6.594, 1.3, 8.902], [6.242, 6.45, 7.48], [4.79, 1.902, 9.385], [8.523, 5.543, 8.46], [8.892, 9.169, 11.164], [10.264, 0.127, 6.281], [7.731, 1.45, 9.965], [1.309, 3.34, 11.865], [2.99, 7.32, 12.953], [7.388, 5.262, 12.815], [6.736, 3.127, 14.152], [9.132, 2.937, 5.945], [0.816, 5.0, 5.868], [6.099, 10.469, 8.091], [2.443, 8.574, 10.709], [6.217, 2.586, 6.215], [9.75, 4.507, 8.334], [2.194, 1.029, 18.307], [9.269, 3.171, 7.549], [0.504, 5.069, 7.466], [4.152, 6.164, 6.157], [0.719, 6.55, 5.304], [4.866, 8.962, 10.277], [3.755, 4.588, 6.388], [3.273, 6.684, 15.798], [2.544, 9.824, 8.462], [3.454, 4.271, 7.951], [0.906, 8.875, 12.958], [7.463, 6.754, 8.473], [8.078, 7.179, 14.408], [6.12, 3.213, 11.622], [3.888, 0.28, 6.468], [4.923, 3.544, 5.889], [3.45, 8.774, 9.434], [9.679, 10.195, 7.744], [3.704, 9.402, 19.984], [2.745, 2.461, 23.744], [0.019, 2.453, 23.938], [4.149, 7.703, 24.234], [2.777, 0.704, 25.695], [8.029, 0.705, 25.695], [9.875, 8.083, 14.055], [8.992, 6.177, 20.12], [0.013, 5.95, 23.943], [8.023, 4.204, 25.709], [9.266, 2.359, 20.278], [9.086, 9.39, 20.235], [6.591, 4.088, 21.592], [6.652, 2.859, 16.98], [9.396, 4.2, 24.234], [2.773, 4.202, 25.704], [0.338, 0.698, 25.753], [9.307, 9.602, 15.239], [2.736, 5.947, 23.747], [0.995, 6.015, 20.179], [7.986, 5.947, 23.748], [7.661, 5.896, 21.647], [7.996, 2.463, 23.748], [0.02, 9.448, 23.935], [3.874, 0.626, 22.028], [6.543, 7.61, 21.839], [1.487, 2.452, 25.326], [8.026, 7.701, 25.699], [1.34, 7.761, 21.986], [5.584, 7.707, 25.764], [4.998, 4.358, 20.223], [10.294, 0.539, 20.299], [0.615, 6.926, 15.149], [9.102, 4.261, 22.019], [4.149, 4.204, 24.233], [6.738, 2.456, 25.331], [5.266, 9.452, 23.942], [9.598, 0.842, 18.309], [9.125, 0.632, 22.077], [3.908, 7.831, 22.001], [9.108, 7.685, 22.135], [6.356, 6.028, 19.94], [4.927, 7.586, 18.403], [0.334, 7.701, 25.759], [2.404, 5.944, 21.692], [5.589, 0.704, 25.756], [9.401, 7.699, 24.231], [5.582, 4.204, 25.762], [7.661, 9.396, 21.68], [4.155, 0.706, 24.23], [2.774, 7.7, 25.701], [6.733, 5.953, 25.334], [5.27, 2.456, 23.941], [7.759, 2.38, 21.658], [5.262, 5.955, 23.948], [2.496, 9.496, 21.629], [2.744, 9.451, 23.746], [10.419, 7.732, 20.557], [5.13, 0.626, 20.311], [10.226, 6.132, 17.541], [1.486, 9.448, 25.326], [3.845, 4.215, 22.031], [7.996, 9.451, 23.746], [2.486, 2.56, 21.566], [0.332, 4.199, 25.76], [9.406, 0.7, 24.228], [6.736, 9.452, 25.328], [1.35, 0.84, 21.59], [6.574, 0.694, 21.846], [1.482, 5.948, 25.33], [1.101, 9.371, 19.994], [5.249, 6.736, 16.558], [8.58, 8.194, 17.829], [5.485, 3.047, 15.596], [2.325, 4.567, 13.945], [4.658, 5.085, 12.659], [1.427, 3.09, 19.732], [6.874, 5.757, 16.938], [1.435, 6.327, 16.77], [8.862, 4.078, 18.519], [9.317, 9.726, 17.087], [8.066, 2.253, 18.319], [2.105, 7.549, 17.989], [3.654, 5.963, 14.007], [5.52, 6.736, 14.42], [3.274, 9.939, 13.011], [7.513, 0.364, 17.055], [3.842, 6.038, 20.281], [9.091, 0.145, 11.843], [4.764, 4.725, 15.506], [6.238, 7.676, 12.288], [5.952, 8.62, 16.215], [4.941, 0.344, 18.228], [8.369, 6.127, 18.092], [3.984, 2.417, 20.15], [1.781, 1.878, 14.147], [2.859, 2.975, 17.987], [5.408, 0.934, 14.998], [6.688, 2.084, 19.769], [3.743, 2.674, 12.77], [10.369, 4.279, 20.291], [5.119, 7.669, 20.28], [2.559, 9.639, 18.025], [1.863, 4.504, 17.156], [1.282, 4.203, 21.949], [3.327, 0.648, 14.568], [0.64, 9.513, 17.219], [4.47, 4.128, 18.34], [8.54, 2.792, 12.156], [5.723, 10.371, 16.6], [6.229, 9.334, 20.155]]}, "structure_after_r2SCAN": {"cell_angstrom": [10.5, 10.5, 31.0], "elements": "O Si O O Si O O O O O O O Si Si O O Si Si O O Si O O O O O O Si Si O Si Si O Si Si Si O Si O O O Si Si O O O O O Si Si O O Si Si O O O O O O Si O O O O Si O O O O Si O O O O Hf O O Hf O O O O O O O Hf O O O O O O Hf O O O O Hf O O O Hf Hf O O Hf Hf O O O O O O O O Hf O Hf O Hf Hf O Hf O Hf O Hf O Hf Hf O Hf O O Hf O Hf Hf O O Hf O Hf O Ta O O O O Ta O Ta Zr O Ta O O O O O O O O O Zr O O Zr O O O Zr Ta Zr O O Zr O O O Ta O", "tags": "111010100010011100000100100111111011000101011111000100100001010010110010122222112211112221212122112212111122211111121222122221212111212122211211111111111111111111111111111111111111111", "positions_angstrom": [[2.14, 2.542, 9.364], [2.378, 8.63, 12.308], [10.327, 1.712, 10.317], [10.174, 3.996, 5.236], [7.285, 3.576, 12.652], [6.128, 1.006, 5.714], [3.736, 2.196, 16.097], [4.032, 7.667, 8.338], [0.287, 7.834, 7.552], [8.171, 8.088, 7.902], [9.025, 7.963, 12.196], [9.475, 1.37, 5.628], [5.433, 10.312, 6.608], [3.686, 3.089, 9.147], [9.828, 8.773, 9.886], [7.354, 9.32, 10.623], [9.619, 8.668, 8.302], [2.504, 10.096, 6.87], [2.319, 4.42, 5.615], [2.261, 8.677, 6.068], [0.765, 8.012, 6.008], [6.75, 6.933, 9.902], [1.303, 0.606, 6.497], [10.314, 9.224, 5.397], [3.488, 9.854, 16.088], [5.412, 8.695, 6.291], [7.575, 3.194, 5.538], [2.178, 3.028, 13.139], [6.218, 8.192, 10.784], [3.909, 4.063, 10.434], [6.9, 6.622, 13.413], [8.935, 1.526, 11.093], [10.434, 4.179, 9.764], [4.936, 7.294, 7.033], [4.64, 3.621, 11.773], [0.866, 2.942, 10.276], [6.409, 2.52, 7.841], [6.594, 1.3, 8.902], [6.242, 6.45, 7.48], [4.8, 1.878, 9.381], [8.523, 5.543, 8.46], [8.885, 9.142, 11.157], [10.264, 0.127, 6.281], [7.752, 1.412, 9.946], [1.316, 3.248, 11.808], [3.019, 7.221, 12.886], [7.403, 5.185, 12.744], [6.772, 3.047, 14.103], [9.132, 2.937, 5.945], [0.816, 5.0, 5.868], [6.099, 10.469, 8.091], [2.423, 8.5, 10.67], [6.217, 2.586, 6.215], [9.75, 4.507, 8.334], [2.177, 0.902, 18.285], [9.269, 3.171, 7.549], [0.504, 5.069, 7.466], [4.152, 6.164, 6.157], [0.719, 6.55, 5.304], [4.85, 8.936, 10.3], [3.755, 4.588, 6.388], [3.283, 6.561, 15.747], [2.544, 9.824, 8.462], [3.454, 4.271, 7.951], [0.925, 8.766, 12.946], [7.463, 6.754, 8.473], [8.104, 7.046, 14.386], [6.144, 3.108, 11.586], [3.888, 0.28, 6.468], [4.923, 3.544, 5.889], [3.446, 8.763, 9.423], [9.679, 10.195, 7.744], [3.641, 9.279, 19.91], [2.644, 2.352, 23.654], [-0.081, 2.344, 23.849], [4.049, 7.594, 24.144], [2.677, 0.595, 25.605], [7.928, 0.596, 25.605], [9.873, 7.982, 14.005], [8.915, 6.083, 20.009], [-0.088, 5.841, 23.853], [7.922, 4.095, 25.62], [9.214, 2.241, 20.21], [9.014, 9.288, 20.143], [6.525, 3.966, 21.504], [6.626, 2.749, 16.923], [9.295, 4.091, 24.144], [2.672, 4.093, 25.615], [0.238, 0.589, 25.664], [9.282, 9.515, 15.153], [2.636, 5.838, 23.657], [0.916, 5.907, 20.102], [7.886, 5.838, 23.659], [7.593, 5.788, 21.547], [7.895, 2.354, 23.659], [-0.081, 9.339, 23.845], [3.794, 0.51, 21.946], [6.467, 7.5, 21.759], [1.386, 2.343, 25.236], [7.925, 7.592, 25.61], [1.256, 7.654, 21.9], [5.484, 7.598, 25.674], [4.932, 4.263, 20.148], [10.236, 0.425, 20.208], [0.627, 6.809, 15.072], [9.028, 4.166, 21.928], [4.048, 4.095, 24.144], [6.637, 2.347, 25.241], [5.165, 9.343, 23.852], [9.569, 0.74, 18.229], [9.048, 0.514, 21.996], [3.826, 7.723, 21.928], [9.027, 7.569, 22.042], [6.27, 5.916, 19.888], [4.874, 7.476, 18.34], [0.234, 7.592, 25.669], [2.315, 5.833, 21.602], [5.488, 0.595, 25.667], [9.3, 7.59, 24.141], [5.481, 4.095, 25.673], [7.59, 9.296, 21.588], [4.054, 0.597, 24.14], [2.673, 7.592, 25.612], [6.632, 5.844, 25.244], [5.17, 2.348, 23.851], [7.69, 2.266, 21.565], [5.162, 5.846, 23.858], [2.42, 9.387, 21.535], [2.643, 9.342, 23.656], [10.349, 7.626, 20.466], [5.066, 0.52, 20.228], [10.22, 5.913, 17.418], [1.385, 9.339, 25.236], [3.761, 4.109, 21.948], [7.895, 9.342, 23.657], [2.413, 2.455, 21.469], [0.231, 4.09, 25.67], [9.305, 0.591, 24.139], [6.635, 9.344, 25.238], [1.283, 0.739, 21.495], [6.496, 0.592, 21.775], [1.381, 5.839, 25.24], [1.032, 9.255, 19.909], [5.231, 6.607, 16.506], [8.625, 8.054, 17.732], [5.49, 2.924, 15.516], [2.325, 4.477, 13.871], [4.7, 4.968, 12.637], [1.384, 3.005, 19.644], [6.829, 5.607, 16.892], [1.432, 6.187, 16.671], [8.816, 3.957, 18.465], [9.275, 9.627, 16.996], [8.034, 2.135, 18.24], [2.024, 7.433, 17.905], [3.668, 5.855, 13.942], [5.54, 6.612, 14.389], [3.282, 9.845, 12.938], [7.473, 0.23, 16.994], [3.756, 5.937, 20.205], [9.115, 0.111, 11.838], [4.74, 4.589, 15.424], [6.242, 7.618, 12.29], [5.948, 8.496, 16.17], [4.914, 0.225, 18.162], [8.374, 5.991, 17.968], [3.933, 2.309, 20.072], [1.78, 1.788, 14.082], [2.841, 2.841, 17.903], [5.415, 0.825, 14.912], [6.644, 1.957, 19.686], [3.752, 2.572, 12.724], [10.305, 4.164, 20.197], [5.048, 7.563, 20.211], [2.499, 9.518, 17.928], [1.876, 4.36, 17.039], [1.199, 4.083, 21.871], [3.335, 0.562, 14.472], [0.612, 9.449, 17.127], [4.427, 4.033, 18.268], [8.592, 2.753, 12.115], [5.669, 10.244, 16.524], [6.164, 9.229, 20.091]]}, "run_times": ["melt and quench of 2 cells with the learned potential PET-MAD, 64 runs (183 atoms): 2,191 to 5,471 s each on 4 vCPUs (AMD EPYC, Intel Xeon).", "r²SCAN relaxation, 128 runs (183 atoms): 156 to 1,100 s each on 16 vCPUs (AMD EPYC, Intel Xeon).", "HSE06 single point, 4 runs (183 atoms): 549 to 808 s each on 16 vCPUs (AMD EPYC)."]}